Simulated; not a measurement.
{"series": "Permittivity and gap: a (100) superlattice of rutile TiO₂ and another oxide, with 1 and 1 planes of cations in turn, stress-free", "what_changes": "that oxide", "about": "These values are gathered from the members' own records, and the series may have further members that aren't given here. A pair of members is compared in the methods that have both. The methods disagree on it if two put it in opposite orders, each by more than any stated margin, and it's otherwise too close to tell if one is within that margin. Signs are counted likewise. A percentage is null where the mean size is within the margin. Agreement between methods doesn't show that they're right.", "quantities": [{"quantity": "1000 over the static permittivity normal to the layers", "methods_and_checks": ["DFT in VASP at 0 K, in small ordered cells, from structures that the learned potential PET-MAD proposed. Each functional has its own relaxations. A ferroelectric cell's permittivity is that of one frozen domain. So a dopant or strain that makes it more polar can lower it here, and yet raise it at room temperature, by bringing the Curie point nearer. No such permittivity has a check against measurements. Of the checks against measurements that bear on such cells, r²SCAN+rVV10 passed 1 and missed 2, as the members' records say. None was of a superlattice. Undoped rutile TiO₂ is much too soft here. Its permittivity in r²SCAN+rVV10 is about 270 along a and 440 along c, against a measured 90 and 167 at room temperature, and 115 and 251 at 4 K (Samara and Peercy). So it probably turns polar too readily with strain or dopants. In PBEsol even the stress-free crystal distorts, by its vibration at (½, ½, ¼), which the real one doesn't."], "members": [{"member": "GeO₂", "r²SCAN+rVV10": 34.9, "PBEsol": 30.9, "LDA": 35.2}, {"member": "HfO₂", "note": "By formal charges, its ions' shifts give a polarisation in µC/cm² of 20.5 in r²SCAN+rVV10, 22.5 in PBEsol and 19.3 in the LDA. Its own record lists a doubt.", "r²SCAN+rVV10": 27.6, "PBEsol": 26.4, "LDA": 26.6}, {"member": "SiO₂", "r²SCAN+rVV10": 38.1, "PBEsol": 36.6, "LDA": 40.0}, {"member": "SnO₂", "note": "By formal charges, its ions' shifts give a polarisation in µC/cm² of 11 in r²SCAN+rVV10, 13.5 in PBEsol and 9.2 in the LDA. Its own record lists a doubt.", "r²SCAN+rVV10": 46.4, "PBEsol": 44.2, "LDA": 45.2}, {"member": "ZrO₂", "note": "By formal charges, its ions' shifts give a polarisation in µC/cm² of 22.5 in r²SCAN+rVV10, 23.5 in PBEsol and 21 in the LDA. Its own record lists a doubt.", "r²SCAN+rVV10": 23.7, "PBEsol": 23.7, "LDA": 24.1}], "agreement": {"margin": 0.5, "all methods": {"on_each_member's_sign": {"agree": 5, "disagree": 0}, "on_each_pair's_order": {"agree": 10, "disagree": 0}}, "PBEsol against r²SCAN+rVV10": {"on_each_member's_sign": {"agree": 5, "disagree": 0}, "on_each_pair's_order": {"agree": 10, "disagree": 0}, "mean_difference": -1.78, "mean_absolute_difference_as_percent_of_the_mean_size": 5.2, "mean_absolute_difference_in_changes_between_members_as_percent_of_their_mean_size": 16.1}, "LDA against r²SCAN+rVV10": {"on_each_member's_sign": {"agree": 5, "disagree": 0}, "on_each_pair's_order": {"agree": 10, "disagree": 0}, "mean_difference": 0.08, "mean_absolute_difference_as_percent_of_the_mean_size": 2.8, "mean_absolute_difference_in_changes_between_members_as_percent_of_their_mean_size": 13.6}}}, {"quantity": "1000 over the mean static permittivity", "methods_and_checks": ["DFT in VASP at 0 K, in small ordered cells, from structures that the learned potential PET-MAD proposed. Each functional has its own relaxations. A ferroelectric cell's permittivity is that of one frozen domain. So a dopant or strain that makes it more polar can lower it here, and yet raise it at room temperature, by bringing the Curie point nearer. No such permittivity has a check against measurements. Of the checks against measurements that bear on such cells, r²SCAN+rVV10 passed 1 and missed 2, as the members' records say. None was of a superlattice. Undoped rutile TiO₂ is much too soft here. Its permittivity in r²SCAN+rVV10 is about 270 along a and 440 along c, against a measured 90 and 167 at room temperature, and 115 and 251 at 4 K (Samara and Peercy). So it probably turns polar too readily with strain or dopants. In PBEsol even the stress-free crystal distorts, by its vibration at (½, ½, ¼), which the real one doesn't."], "members": [{"member": "GeO₂", "r²SCAN+rVV10": 19.1, "PBEsol": 12.3, "LDA": 17.7}, {"member": "HfO₂", "note": "By formal charges, its ions' shifts give a polarisation in µC/cm² of 20.5 in r²SCAN+rVV10, 22.5 in PBEsol and 19.3 in the LDA. Its own record lists a doubt.", "r²SCAN+rVV10": 29.2, "PBEsol": 28.7, "LDA": 27.7}, {"member": "SiO₂", "r²SCAN+rVV10": 16.8, "PBEsol": 6.3, "LDA": 11.7}, {"member": "SnO₂", "note": "By formal charges, its ions' shifts give a polarisation in µC/cm² of 11 in r²SCAN+rVV10, 13.5 in PBEsol and 9.2 in the LDA. Its own record lists a doubt.", "r²SCAN+rVV10": 28.7, "PBEsol": 34.3, "LDA": 23.0}, {"member": "ZrO₂", "note": "By formal charges, its ions' shifts give a polarisation in µC/cm² of 22.5 in r²SCAN+rVV10, 23.5 in PBEsol and 21 in the LDA. Its own record lists a doubt.", "r²SCAN+rVV10": 23.3, "PBEsol": 23.6, "LDA": 23.3}], "agreement": {"margin": 0.4, "all methods": {"on_each_member's_sign": {"agree": 5, "disagree": 0}, "on_each_pair's_order": {"agree": 8, "disagree": 1, "too_close_to_tell": 1}}, "PBEsol against r²SCAN+rVV10": {"on_each_member's_sign": {"agree": 5, "disagree": 0}, "on_each_pair's_order": {"agree": 9, "disagree": 1}, "mean_difference": -2.38, "mean_absolute_difference_as_percent_of_the_mean_size": 20.2, "mean_absolute_difference_in_changes_between_members_as_percent_of_their_mean_size": 114.2}, "LDA against r²SCAN+rVV10": {"on_each_member's_sign": {"agree": 5, "disagree": 0}, "on_each_pair's_order": {"agree": 9, "disagree": 0, "too_close_to_tell": 1}, "mean_difference": -2.74, "mean_absolute_difference_as_percent_of_the_mean_size": 11.7, "mean_absolute_difference_in_changes_between_members_as_percent_of_their_mean_size": 43.9}}}, {"quantity": "the permittivity between fields of ±1 MV/cm normal to the layers", "methods_and_checks": ["DFT in VASP at 0 K, in small ordered cells, from structures that the learned potential PET-MAD proposed. Each functional has its own relaxations. Of the checks against measurements that bear on such cells, r²SCAN+rVV10 passed none and missed 1, as the members' records say. None was of a superlattice."], "members": [{"member": "GeO₂", "r²SCAN+rVV10": 28.4, "PBEsol": 32.4, "LDA": 28.4}, {"member": "HfO₂", "note": "Its own record lists a doubt.", "r²SCAN+rVV10": 36.2, "PBEsol": 37.8, "LDA": 37.6}, {"member": "SiO₂", "r²SCAN+rVV10": 26.2, "PBEsol": 27.3, "LDA": 25.0}, {"member": "SnO₂", "note": "Its own record lists a doubt.", "r²SCAN+rVV10": 21.6, "PBEsol": 22.6, "LDA": 22.1}, {"member": "ZrO₂", "note": "Its own record lists a doubt.", "r²SCAN+rVV10": 42.1, "PBEsol": 42.1, "LDA": 41.6}], "agreement": {"margin": 1.2, "all methods": {"on_each_member's_sign": {"agree": 5, "disagree": 0}, "on_each_pair's_order": {"agree": 10, "disagree": 0}}, "PBEsol against r²SCAN+rVV10": {"on_each_member's_sign": {"agree": 5, "disagree": 0}, "on_each_pair's_order": {"agree": 10, "disagree": 0}, "mean_difference": 1.54, "mean_absolute_difference_as_percent_of_the_mean_size": 5.0, "mean_absolute_difference_in_changes_between_members_as_percent_of_their_mean_size": 16.9}, "LDA against r²SCAN+rVV10": {"on_each_member's_sign": {"agree": 5, "disagree": 0}, "on_each_pair's_order": {"agree": 10, "disagree": 0}, "mean_difference": 0.04, "mean_absolute_difference_as_percent_of_the_mean_size": 2.3, "mean_absolute_difference_in_changes_between_members_as_percent_of_their_mean_size": 12.2}}}, {"quantity": "the gap, in eV", "methods_and_checks": ["DFT in VASP at 0 K, in small ordered cells, from structures that the learned potential PET-MAD proposed. Each functional has its own relaxations, but for the hybrids and any G₀W₀, which are on the r²SCAN+rVV10 structures. Of the checks against measurements that bear on such cells, HSE06 passed 1 and missed none, as the members' records say. None was of a superlattice."], "members": [{"member": "GeO₂", "r²SCAN+rVV10": 1.7, "PBEsol": 1.24, "LDA": 1.24, "HSE06": 2.93, "dielectric-dependent hybrid": 2.87}, {"member": "HfO₂", "note": "Its own record lists a doubt.", "r²SCAN+rVV10": 3.02, "PBEsol": 2.67, "LDA": 2.56, "HSE06": 4.24, "dielectric-dependent hybrid": 4.25, "G₀W₀": 4.68}, {"member": "SiO₂", "r²SCAN+rVV10": 1.48, "PBEsol": 1.08, "LDA": 1.04, "HSE06": 2.7, "dielectric-dependent hybrid": 2.73}, {"member": "SnO₂", "note": "Its own record lists a doubt.", "r²SCAN+rVV10": 2.36, "PBEsol": 1.93, "LDA": 1.87, "HSE06": 3.59, "dielectric-dependent hybrid": 3.62}, {"member": "ZrO₂", "note": "Its own record lists a doubt.", "r²SCAN+rVV10": 3.01, "PBEsol": 2.62, "LDA": 2.54, "HSE06": 4.21, "dielectric-dependent hybrid": 4.2}], "agreement": {"margin": 0.02, "all methods": {"on_each_member's_sign": {"agree": 5, "disagree": 0}, "on_each_pair's_order": {"agree": 9, "disagree": 0, "too_close_to_tell": 1}}, "PBEsol against r²SCAN+rVV10": {"on_each_member's_sign": {"agree": 5, "disagree": 0}, "on_each_pair's_order": {"agree": 9, "disagree": 0, "too_close_to_tell": 1}, "mean_difference": -0.406, "mean_absolute_difference_as_percent_of_the_mean_size": 17.5, "mean_absolute_difference_in_changes_between_members_as_percent_of_their_mean_size": 5.9}, "LDA against r²SCAN+rVV10": {"on_each_member's_sign": {"agree": 5, "disagree": 0}, "on_each_pair's_order": {"agree": 9, "disagree": 0, "too_close_to_tell": 1}, "mean_difference": -0.464, "mean_absolute_difference_as_percent_of_the_mean_size": 20.1, "mean_absolute_difference_in_changes_between_members_as_percent_of_their_mean_size": 2.5}, "HSE06 against r²SCAN+rVV10": {"on_each_member's_sign": {"agree": 5, "disagree": 0}, "on_each_pair's_order": {"agree": 9, "disagree": 0, "too_close_to_tell": 1}, "mean_difference": 1.22, "mean_absolute_difference_as_percent_of_the_mean_size": 52.7, "mean_absolute_difference_in_changes_between_members_as_percent_of_their_mean_size": 1.6}, "dielectric-dependent hybrid against r²SCAN+rVV10": {"on_each_member's_sign": {"agree": 5, "disagree": 0}, "on_each_pair's_order": {"agree": 9, "disagree": 0, "too_close_to_tell": 1}, "mean_difference": 1.22, "mean_absolute_difference_as_percent_of_the_mean_size": 52.7, "mean_absolute_difference_in_changes_between_members_as_percent_of_their_mean_size": 5.5}}}]}